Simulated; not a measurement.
{"property": "core-level binding energies and their shifts (XPS)", "surface": "α-cristobalite SiO₂(101) with 4.9 single silanols per nm²", "species": "What this step leaves on the surface.", "step": "Ligand swap with a co-reactant, on α-cristobalite SiO₂(101) with 4.9 single silanols per nm²: first Ge(OEt)₄ binds at O–H and loses OEt as EtOH; and in this step Sb(SiMe₃)₃ binds to the grafted group, whose OEt leaves with one SiMe₃", "equation": "O–Ge(OEt)₃* + Sb(SiMe₃)₃ → O–Ge(OEt)₂(Sb(SiMe₃)₂)* + SiMe₃(OEt)", "notation": "A star marks what is bound to the surface. The atoms before a grafted atom count the surface's hydrogens that its ligands have taken, and it may be bonded to more. OEt is ethoxo and SiMe₃ is trimethylsilyl.", "molecules": ["Ge(OEt)₄, tetraethoxygermane", "Sb(SiMe₃)₃, tris(trimethylsilyl)antimony"], "structure_from": "r²SCAN+rVV10 in our DFT code relaxed it, after a search with a learned potential. In that functional the step's energy is -1.34 eV, where a negative one is downhill. That doesn't show that the step occurs, and the product may have lower forms.", "series": ["Core levels after a step on α-cristobalite SiO₂(101) with 4.9 single silanols per nm²: first GeL₄ binds at O–H and loses L as HL; and in this step Sb(SiMe₃)₃ binds to the grafted group, whose L leaves with one SiMe₃, changing the ligand L", "Core levels after a step on α-cristobalite SiO₂(101) with 4.9 single silanols per nm²: first Ge(OEt)₄ binds at O–H and loses OEt as EtOH; and in this step a molecule binds to the grafted group, whose OEt leaves with one SiMe₃, changing the molecule"], "slab": "The slab was cut from the bulk crystal, with two sheets of tetrahedra. Its lowest layers are held at the bulk's places, and their cut bonds are capped with H. Its top was annealed with the learned potential PET-MAD-S 1.6, and r²SCAN+rVV10 then chose among several forms. Here its cell has 66 O, 34 Si, 43 H, Ge, 10 C and Sb in all, on 1.63 nm², which makes 0.61 of the added species per nm².", "definition": "A binding energy is the energy that takes one electron out of that atom's core shell, with the other electrons relaxed and the nuclei held, as in the main line of an X-ray photoelectron spectrum (XPS). It counts from the clean face's vacuum level, with the substrate's own lines held where they are on the clean face, as spectra are aligned in practice. A measured spectrum counts from the sample's Fermi level, and so lies several eV lower, so it's the distances between the lines here, the substrate's included, that compare with one. A shift is this line less the other, so that a positive one is a higher binding energy. Its initial-state part is the change in the depth of the shell's Kohn–Sham level without a hole, and its final-state part is the rest, which is negative where the hole is better screened. Satellites, multiplets and vibrations are left out.", "method": "Plane-wave PAW DFT in VASP 6.6.1, in r²SCAN, HSE06 and PBEsol, all on that one structure, with a cutoff of 450 eV, real-space projectors, Gaussian smearing of 0.05 eV, the Γ point, and the Coulomb kernel cut off across the vacuum. The PAW files are O, Si_GW, H, Ge_d, C and Sb_d_GW. Each energy is the difference of two self-consistent total energies, with and without the hole (ΔSCF). The hole is spherical and has no spin, and the rest of the core is frozen. The runs have no spin. The electron leaves the slab. Our own classical correction turns the thin slab, with a hole in every cell, into a thick solid with one hole. It treats the hole as a charge in a layered dielectric (after Komsa and Pasquarello, Phys. Rev. Lett. 110, 095505, 2013), whose permittivity is the slab's own answer to a field in r²SCAN. With a hole the bands' fillings are held, with few or no empty bands, so VASP's warnings of too few bands and of their order are expected. The energy is minimised until a step gains under 3 meV, or for at most 16 steps (twice, if those still gain over 30), in PBEsol from the ground state's orbitals, and then in each other functional from the last one's. That aims at the state which grows out of the ground state, though where the hole pulls an empty level down, electrons can drift into it. Ge's 3d shell is in the valence, so a hole in its 3p shell stands in for one in 3d. Charges are Bader's, from critic2, and count the hole's own. They're only a rough guide to a shift, since a hole makes its atom's basin swell, and the border between two atoms of one element moves easily. So a species' gain of Bader electrons overstates what the hole draws from the slab, most of all where its atom is bonded to the surface. A bond here is a distance within about 0.4 Å of the sum of two covalent radii. For H that is 0.3 Å, so a line's fragment may be named without an H that bridges to the surface.", "scale": "The calculation gives only differences, so each functional is made to match one measured line of each element, which no shift depends on: Ge 3d5/2 at 36.85 eV in GeH4 gas (our estimate from the unresolved doublet's 36.9 eV in Perry and Jolly, 1973, on a later calibration); Sb 3d5/2 at 528.2 eV from the Fermi level in antimony (as given by the X-Ray Data Booklet), with HSE06 made to match r²SCAN on SbH3 gas instead; Si 2p3/2 at 107.1 eV in SiH4 gas (our estimate from the 107.3 eV that Ozaki et al., 2016 give for Si 2p, which we take for the doublet's centre); O 1s at 539.9 eV in H2O gas (as given by Ozaki et al., 2016); C 1s at 290.84 eV in CH4 gas (as given by Wang and Chong, 2025). ", "known_errors": "Our lab check was on OH, water and small molecules on oxides, half of them on TiO₂. r²SCAN missed 14 measured shifts between two lines of one element in one sample by 0.30 eV on average, or 11% of their mean size (HSE06 by 0.31 eV and PBEsol by 0.29 eV), and by 1.1 at most, and had the right sign in 14 of the 14 of 0.2 eV or more. It missed 4 distances between lines of unlike elements by 0.34 eV on average, or 0.16% (HSE06 by 0.26 eV and PBEsol by 0.53 eV), and by 0.5 at most. That met our own marks. It had no case like this one, with such a species on this sort of substrate, so these values' errors may be larger. The scale of Sb is set in a metallic crystal, and carries over to other materials less well. On such scales r²SCAN's binding energies of gases were off from measurements by -0.1 to +0.1 eV for Sn, -1.2 to -0.3 eV for Ti, -1.1 to -0.3 eV for Cr, +0.3 to +0.4 eV for Fe and +0.2 to +0.9 eV for Co (at most 0.3%), and no other element was tested. A distance between such a line and another element's has that error too, and shifts between like compounds should be surer. On the molecules by which we chose the PAW files, r²SCAN's shifts differed on average from those of all-electron PySCF, whose whole core relaxes, by 0.04 eV for Ge (1%; 5 molecules; 0.10 eV in the final-state part alone), 0.01 eV for Sb (0%; 3 molecules; 0.03 eV in the final-state part alone), 0.18 eV for Si (7%; 6 molecules; 0.11 eV in the final-state part alone), 0.03 eV for O (2%; 8 molecules; 0.05 eV in the final-state part alone) and 0.05 eV for C (1%; 10 molecules; 0.03 eV in the final-state part alone). In tests on a few insulators and semiconductors, a line moved by 0.03 eV on average and 0.16 at most with the holes twice as far apart, at the same coverage (21 holes, in PBEsol); by 0.03 eV on average and 0.10 at most with a thicker slab (9 holes, in PBEsol); by 0.01 eV on average and 0.08 at most with a finer k-mesh (15 holes, in PBEsol); by 0.03 eV on average and 0.13 at most with a cutoff of 600 eV and exact projectors (9 holes, in r²SCAN). Between our thin slabs of one compound, the distance of the substrate's own lines from each other varies by up to about 0.4 eV (0.7 in SrTiO₃). No shift of a surface species from a free molecule was checked against measurements, and such a one also has the error of the face's vacuum level. The lines are for this coverage, and include the field of the species in the other cells. In three PBEsol tests outside metals, a quarter of the coverage moved a line by 0.14 to 0.37 eV, or 14 to 27% of the species' change to the vacuum level. A line also depends on its structure: bonds 0.02 Å shorter moved one molecule's Hf 4f by 0.22 eV.", "substrate": {"about": "Its own lines are of a hole on one atom near the clean slab's middle, which is only 4 Å under its outermost atoms, moved by their initial-state shifts to the mean of that element's atoms there.", "binding_energy_eV": {"Si 2p3/2": {"r²SCAN": 108.64, "HSE06": 108.69, "PBEsol": 108.4}, "O 1s": {"r²SCAN": 537.97, "HSE06": 537.95, "PBEsol": 537.94}}, "electronic_permittivity_in_the_slab's_middle_in_r²SCAN": 2.2, "change_of_the_vacuum_level_from_the_clean_face's_in_r²SCAN_eV": -0.94}, "lines": [{"line": "Ge 3d5/2", "atom": "Ge1", "which_is": "Ge in C10H28GeO2SbSi2, bonded to 2 O and Sb, and to O of the surface", "atoms_like_it_with_itself": 1, "bond_lengths_ang": {"O": [1.8, 1.8], "Sb": [2.6], "surface O": [1.77]}, "height_over_the_clean_face's_outermost_heavy_atom_ang": 1.7, "doubt": "Its energy was slow to settle, probably as electrons drifted into a level that the hole pulls down. So every functional's value may include some or all of that transfer, and a measured line may be split, or lie higher. ", "binding_energy_eV": {"r²SCAN": 36.94, "HSE06": 37.06, "PBEsol": 36.89}, "shifts": [{"from": "free Ge(OEt)4's Ge bonded to 4 O", "eV": {"r²SCAN": -0.13, "HSE06": -0.16, "PBEsol": -0.11}, "initial-state_part_in_r²SCAN_eV": 1.02, "final-state_part_in_r²SCAN_eV": -1.15}], "in_r²SCAN": {"bader_charge_without_and_with_the_hole_e": [1.7, 1.85], "species'_gain_of_bader_electrons_with_the_hole": 0.17, "correction_for_the_hole's_images_already_included_eV": 2.28}}, {"line": "Sb 3d5/2", "atom": "Sb2", "which_is": "Sb in C10H28GeO2SbSi2, bonded to 2 Si and Ge", "atoms_like_it_with_itself": 1, "bond_lengths_ang": {"Si": [2.6, 2.62], "Ge": [2.6]}, "height_over_the_clean_face's_outermost_heavy_atom_ang": 3.7, "doubt": "Its energy was slow to settle, probably as electrons drifted into a level that the hole pulls down. So every functional's value may include some or all of that transfer, and a measured line may be split, or lie higher. ", "binding_energy_eV": {"r²SCAN": 534.0, "HSE06": 534.07, "PBEsol": 534.05}, "shifts": [{"from": "free Sb(SiMe3)3's Sb bonded to 3 Si", "eV": {"r²SCAN": 1.05, "HSE06": 1.08, "PBEsol": 1.01}, "initial-state_part_in_r²SCAN_eV": 1.62, "final-state_part_in_r²SCAN_eV": -0.57}], "in_r²SCAN": {"bader_charge_without_and_with_the_hole_e": [-0.27, -0.45], "species'_gain_of_bader_electrons_with_the_hole": 0.11, "correction_for_the_hole's_images_already_included_eV": 2.33}}, {"line": "Si 2p3/2", "atom": "Si3", "which_is": "Si in C10H28GeO2SbSi2, bonded to 3 C and Sb", "atoms_like_it_with_itself": 2, "bond_lengths_ang": {"C": [1.86, 1.87, 1.88], "Sb": [2.62]}, "height_over_the_clean_face's_outermost_heavy_atom_ang": 2.4, "doubt": "Its energy was slow to settle, probably as electrons drifted into a level that the hole pulls down. So every functional's value may include some or all of that transfer, and a measured line may be split, or lie higher. ", "binding_energy_eV": {"r²SCAN": 105.85, "HSE06": 105.88, "PBEsol": 105.89}, "shifts": [{"from": "the substrate's own line", "eV": {"r²SCAN": -2.8, "HSE06": -2.81, "PBEsol": -2.51}, "initial-state_part_in_r²SCAN_eV": -1.66, "final-state_part_in_r²SCAN_eV": -1.14}, {"from": "free Sb(SiMe3)3's Si bonded to 3 C and Sb", "eV": {"r²SCAN": 0.5, "HSE06": 0.5, "PBEsol": 0.49}, "initial-state_part_in_r²SCAN_eV": 1.02, "final-state_part_in_r²SCAN_eV": -0.52}], "in_r²SCAN": {"bader_charge_without_and_with_the_hole_e": [2.29, 1.23], "species'_gain_of_bader_electrons_with_the_hole": 0.07, "range_of_the_like_atoms'_initial-state_shifts_from_this_one_eV": [0.0, 0.09], "correction_for_the_hole's_images_already_included_eV": 2.3}}, {"line": "O 1s", "atom": "O4", "which_is": "O in C10H28GeO2SbSi2, bonded to C and Ge", "atoms_like_it_with_itself": 2, "bond_lengths_ang": {"C": [1.44], "Ge": [1.8]}, "hydrogen_bonds": ["accepted from O, 1.78 Å from the H"], "height_over_the_clean_face's_outermost_heavy_atom_ang": 1.9, "doubt": "Its energy was slow to settle, probably as electrons drifted into a level that the hole pulls down. So every functional's value may include some or all of that transfer, and a measured line may be split, or lie higher. ", "binding_energy_eV": {"r²SCAN": 537.47, "HSE06": 537.46, "PBEsol": 537.6}, "shifts": [{"from": "the substrate's own line", "eV": {"r²SCAN": -0.5, "HSE06": -0.49, "PBEsol": -0.34}, "initial-state_part_in_r²SCAN_eV": 0.26, "final-state_part_in_r²SCAN_eV": -0.76}, {"from": "free Ge(OEt)4's O bonded to C and Ge", "eV": {"r²SCAN": 0.1, "HSE06": 0.07, "PBEsol": 0.12}, "initial-state_part_in_r²SCAN_eV": 1.03, "final-state_part_in_r²SCAN_eV": -0.93}], "in_r²SCAN": {"bader_charge_without_and_with_the_hole_e": [-1.19, -0.71], "species'_gain_of_bader_electrons_with_the_hole": 0.12, "correction_for_the_hole's_images_already_included_eV": 2.28}}, {"line": "C 1s", "atom": "C5", "which_is": "C in C10H28GeO2SbSi2, bonded to 3 H and Si", "atoms_like_it_with_itself": 6, "bond_lengths_ang": {"H": [1.09, 1.09, 1.1], "Si": [1.86]}, "height_over_the_clean_face's_outermost_heavy_atom_ang": 2.4, "doubt": "Its energy was slow to settle, probably as electrons drifted into a level that the hole pulls down. So every functional's value may include some or all of that transfer, and a measured line may be split, or lie higher. ", "binding_energy_eV": {"r²SCAN": 289.67, "HSE06": 289.69, "PBEsol": 289.7}, "shifts": [{"from": "free Sb(SiMe3)3's C bonded to 3 H and Si", "eV": {"r²SCAN": 0.14, "HSE06": 0.15, "PBEsol": 0.13}, "initial-state_part_in_r²SCAN_eV": 0.76, "final-state_part_in_r²SCAN_eV": -0.62}], "in_r²SCAN": {"bader_charge_without_and_with_the_hole_e": [-0.78, -1.44], "species'_gain_of_bader_electrons_with_the_hole": 0.06, "range_of_the_like_atoms'_initial-state_shifts_from_this_one_eV": [-0.12, 0.32], "correction_for_the_hole's_images_already_included_eV": 2.3}}, {"line": "C 1s", "atom": "C6", "which_is": "C in C10H28GeO2SbSi2, bonded to 2 H, O and C", "atoms_like_it_with_itself": 2, "bond_lengths_ang": {"H": [1.09, 1.1], "O": [1.44], "C": [1.51]}, "height_over_the_clean_face's_outermost_heavy_atom_ang": 2.2, "doubt": "Its energy was slow to settle, probably as electrons drifted into a level that the hole pulls down. So every functional's value may include some or all of that transfer, and a measured line may be split, or lie higher. ", "binding_energy_eV": {"r²SCAN": 292.0, "HSE06": 292.05, "PBEsol": 291.93}, "shifts": [{"from": "free Ge(OEt)4's C bonded to 2 H, O and C", "eV": {"r²SCAN": 0.09, "HSE06": 0.09, "PBEsol": 0.03}, "initial-state_part_in_r²SCAN_eV": 0.9, "final-state_part_in_r²SCAN_eV": -0.81}], "in_r²SCAN": {"bader_charge_without_and_with_the_hole_e": [0.49, -0.58], "species'_gain_of_bader_electrons_with_the_hole": 0.09, "range_of_the_like_atoms'_initial-state_shifts_from_this_one_eV": [0.0, 0.12], "correction_for_the_hole's_images_already_included_eV": 2.27}}, {"line": "C 1s", "atom": "C7", "which_is": "C in C10H28GeO2SbSi2, bonded to 3 H and C", "atoms_like_it_with_itself": 2, "bond_lengths_ang": {"H": [1.09, 1.09, 1.09], "C": [1.51]}, "height_over_the_clean_face's_outermost_heavy_atom_ang": 1.8, "doubt": "Its energy was slow to settle, probably as electrons drifted into a level that the hole pulls down. So every functional's value may include some or all of that transfer, and a measured line may be split, or lie higher. ", "binding_energy_eV": {"r²SCAN": 290.31, "HSE06": 290.33, "PBEsol": 290.32}, "shifts": [{"from": "free Ge(OEt)4's C bonded to 3 H and C", "eV": {"r²SCAN": -0.12, "HSE06": -0.13, "PBEsol": -0.12}, "initial-state_part_in_r²SCAN_eV": 0.65, "final-state_part_in_r²SCAN_eV": -0.77}], "in_r²SCAN": {"bader_charge_without_and_with_the_hole_e": [0.04, -1.11], "species'_gain_of_bader_electrons_with_the_hole": 0.06, "range_of_the_like_atoms'_initial-state_shifts_from_this_one_eV": [0.0, 0.19], "correction_for_the_hole's_images_already_included_eV": 2.25}}, {"line": "O 1s", "atom": "O8", "which_is": "surface O bonded to Si, and to Ge of the species", "atoms_like_it_with_itself": 1, "bond_lengths_ang": {"Si": [1.61], "species Ge": [1.77]}, "height_over_the_clean_face's_outermost_heavy_atom_ang": 0.1, "doubt": "Its energy was slow to settle, probably as electrons drifted into a level that the hole pulls down. So every functional's value may include some or all of that transfer, and a measured line may be split, or lie higher. ", "binding_energy_eV": {"r²SCAN": 537.22, "HSE06": 537.2, "PBEsol": 537.26}, "shifts": [{"from": "the substrate's own line", "eV": {"r²SCAN": -0.76, "HSE06": -0.75, "PBEsol": -0.68}, "initial-state_part_in_r²SCAN_eV": -0.05, "final-state_part_in_r²SCAN_eV": -0.71}], "in_r²SCAN": {"bader_charge_without_and_with_the_hole_e": [-1.46, -0.84], "correction_for_the_hole's_images_already_included_eV": 2.2}}], "agreement_of_the_functionals": {"shifts_whose_sign_they_agree_on": 8, "shifts_whose_sign_they_disagree_on": 0, "other_shifts_within_0.1_eV_of_zero_in_one_or_more": 2, "their_mean_span": "0.08 eV, or 13% of the shifts' mean size"}, "clean_face's_top_atoms'_binding_energies_in_r²SCAN_eV": ["O bonded to H and Si, 0.3 Å deep: 538.52", "Si bonded to 4 O, 1.4 Å deep: 108.74", "O bonded to 2 Si, 1.3 Å deep: 538.13", "Si bonded to 4 O, 1.8 Å deep: 108.64", "O bonded to 2 Si, 1.9 Å deep: 538.04", "Si bonded to 4 O, 2.3 Å deep: 108.73", "O bonded to 2 Si, 2.9 Å deep: 537.98", "Si bonded to 4 O, 2.9 Å deep: 108.63"], "structure": {"about": "In Å, with z along the outward normal. The atoms with lines are numbered, and the rest of the species and the slab's nearest atoms follow.", "cell_ang": [[12.857, 0.0, 0.0], [-2.052, 12.692, 0.0], [0.0, 0.0, 25.0]], "atoms": ["Ge1 0.00 0.00 0.00", "Sb2 1.59 0.31 2.04", "Si3 3.79 0.75 0.70", "O4 -1.26 -1.27 0.19", "C5 1.73 -3.19 0.73", "C6 -0.95 2.60 0.53", "C7 0.08 3.61 0.10", "O8 0.68 -0.58 -1.53", "O -0.98 1.47 -0.36", "H 1.09 3.20 0.19", "H -0.08 3.90 -0.93", "H 0.03 4.50 0.73", "H -0.77 2.26 1.56", "H -1.95 3.03 0.50", "C -3.07 -2.31 1.35", "C -2.24 -1.06 1.21", "H -2.44 -3.16 1.61", "H -3.58 -2.53 0.42", "H -3.82 -2.18 2.13", "H -2.87 -0.20 0.94", "H -1.74 -0.81 2.16", "C 4.25 -0.60 -0.50", "C 5.09 0.89 2.04", "C 3.64 2.40 -0.17", "H 5.18 -0.31 -1.00", "H 4.42 -1.56 -0.01", "H 3.49 -0.74 -1.27", "H 4.87 1.69 2.74", "H 5.21 -0.04 2.61", "H 6.05 1.11 1.56", "H 4.59 2.60 -0.67", "H 2.86 2.39 -0.93", "H 3.44 3.21 0.53", "C 0.52 -2.81 3.51", "Si 1.87 -2.25 2.34", "C 3.55 -2.54 3.12", "H -0.47 -2.66 3.07", "H 0.63 -3.88 3.72", "H 0.56 -2.28 4.46", "H 1.89 -4.26 0.92", "H 0.74 -3.06 0.30", "H 2.48 -2.86 0.01", "H 3.64 -3.59 3.41", "H 3.69 -1.94 4.03", "H 4.36 -2.31 2.43", "Si 0.87 0.02 -3.01", "H -2.24 -1.34 -1.30", "H -2.50 1.85 -1.25", "H 1.52 -4.06 -1.54", "O 6.53 2.07 -1.98", "O -3.21 2.40 -1.64", "O 2.14 1.03 -2.98", "O -1.62 4.09 -3.00", "O 0.70 -4.40 -1.92", "O -0.46 0.83 -3.44", "O 1.10 -1.17 -4.09", "O 3.28 -2.39 -3.42", "O 4.33 -4.00 -1.63", "O -2.96 -1.16 -1.94", "H 6.31 4.69 -1.47", "O 3.33 3.32 -3.61", "O 5.88 -2.29 -2.99", "O 0.90 4.25 -3.70", "H 3.56 5.29 -1.67", "O 4.66 1.12 -3.65", "H 7.46 2.03 -1.71", "Si 3.20 1.75 -3.95", "O 2.65 5.34 -2.01", "Si 6.23 1.43 -3.46"]}, "run_times": ["the ground state of a slab in VASP, in PBEsol and then r²SCAN and then HSE06, with its answer to a field (155 atoms): 3,721 s on 16 vCPUs (AMD EPYC).", "a core hole of a slab in VASP, in PBEsol and then r²SCAN and then HSE06, 8 runs (155 atoms): 1,584 to 3,196 s each on 16 vCPUs (AMD EPYC, Intel Xeon)."]}